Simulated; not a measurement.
{"formula": "SrCa2P2", "space_group": "P-3m1", "property": "dielectric response", "method": {"name": "r²SCAN perturbation theory for the field, and r²SCAN+rVV10 finite displacements for the vibrations, at 0 K", "program": "dft", "known_error": "In our tests against measurements, in r²SCAN, electronic permittivities of main-group and closed-shell compounds were typically 4% too high (65 crystals), and static ones under 20 were 4% off (85, mostly measured at room temperature)."}, "notes": ["The indices and the reflectance, at normal incidence, hold well below the gap and above the vibrations, and the polarisability is by Clausius and Mossotti's relation. A single permittivity is a mean over directions, and the single index and the reflectance follow from the mean electronic permittivity. The principal indices are listed lowest first, and the birefringence is their spread.", "Tensors have x along a and y in the plane of a and b, and a Born tensor is that of the atom at its site's listed position, with a row for each direction of the field.", "The listed frequencies are harmonic, at Γ and transverse, with each degenerate set given once. Stability away from Γ wasn't calculated.", "The remaining notes are on the crystal's structure and ground state.", "The gap in r²SCAN+rVV10 is typically 20 to 30% too narrow, by our tests."], "values": {"static_permittivity": 12.9, "electronic_permittivity": 6.05, "ionic_permittivity": 6.85, "refractive_index": 2.46, "principal_refractive_indices": [2.436, 2.436, 2.504], "birefringence": 0.068, "reflectance_below_the_gap": 0.178, "electronic_polarisability_Å3_per_formula_unit": 21.2, "static_permittivity_tensor": [[11.9, 0, 0], [0, 11.9, 0], [0, 0, 14.8]], "electronic_permittivity_tensor": [[5.93, 0, 0], [0, 5.93, 0], [0, 0, 6.27]], "born_charges_e": [{"site": "Sr", "mean": 2.27, "tensor": [[2.37, 0, 0], [0, 2.37, 0], [0, 0, 2.08]]}, {"site": "Ca", "mean": 1.88, "tensor": [[1.84, 0, 0], [0, 1.84, 0], [0, 0, 1.97]]}, {"site": "P", "mean": -3.02, "tensor": [[-3.02, 0, 0], [0, -3.02, 0], [0, 0, -3.01]]}], "infrared_active_frequencies_cm-1": [111, 158, 202, 267], "permittivity_that_each_adds": [1.61, 1.29, 1.56, 2.39], "other_optical_frequencies_cm-1": [136, 188, 236, 270], "highest_polar_longitudinal_frequency_cm-1": 341}, "structure": {"cell": {"a": 4.689, "c": 7.435}, "sites": [["Sr", "1a", 0, 0, 0], ["Ca", "2d", "1/3", "2/3", 0.3532], ["P", "2d", "1/3", "2/3", 0.7555]], "relaxed_in": "r²SCAN+rVV10", "starting_structure": "a calculated one from the Alexandria database"}, "ground_state": {"method": "r²SCAN+rVV10", "program": "dft", "energy_above_hull_meV_per_atom": 0, "magnetic_order": "none"}, "notes_on_the_results": {"notes": ["Of the 6.85 that the ions add to the mean permittivity, 2.39 comes from the vibration at 267 cm⁻¹ (kinetic energy 58% P and 42% Ca), 1.61 from that at 111 cm⁻¹ (62% Sr, 24% Ca and 15% P) and 1.56 from that at 202 cm⁻¹ (59% Ca and 35% P). The polar vibrations' mean frequency, weighted by what each adds and taken over inverse squares, is 164 cm⁻¹.", "The lowest optical vibration's kinetic energy is 62% Sr, 24% Ca and 15% P, and the highest one's 55% P and 45% Ca.", "The structure's symmetry forbids piezoelectricity."]}, "run_times": {"this_property": ["r²SCAN+rVV10 finite-difference Γ-point phonons with their ground state (5 atoms, 144 k-points): 12 s on 16 vCPUs (AMD EPYC).", "r²SCAN DFPT permittivity and Born charges with their ground state (5 atoms, 144 k-points, further k-points of its own for the field's response): 12 s on 4 vCPUs (AMD EPYC).", "Together these used 4.0 vCPU-minutes."]}}